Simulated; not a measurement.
{"series": "Knocking Ti, kicked with any ligands of its own, off bare TiN(111), ending in Ti, along the normal, after a modification (N replaced by 3 Cl)", "what_changes": "the coverage, and with it the site", "about": "These values are gathered from the members' own records, and the series may have further members that aren't given here. A pair of members is compared in the methods that have both. The methods disagree on it if two put it in opposite orders, each by more than any stated margin, and it's otherwise too close to tell if one is within that margin. Signs are counted likewise. A percentage is null where the mean size is within the margin. Agreement between methods doesn't show that they're right.", "quantities": [{"quantity": "the frozen removal energy, in eV", "methods_and_checks": ["In VASP, on few k-points. The energy to take the kicked atoms far away with every atom frozen, theirs and the slab's, as single points on the r²SCAN structure. The slab and the free atoms are each neutral, and each the lowest that a few starting spins led to. The other methods start from r²SCAN's electronic states, and only rVV10 has long-range dispersion. Nothing relaxes, so it's more than a desorption energy. It can't be measured."], "members": [{"member": "none: Ti from atom 72, with 3 bonds to N", "note": "Its own record lists doubts.", "r²SCAN": 6.76, "r²SCAN+rVV10": 7.07, "PBEsol": 8.07, "RPBE": 6.44}, {"member": "3 in the cell, or 3.2 per nm²: Ti from atom 89, with 5 bonds to Cl and N", "r²SCAN": 6.5, "r²SCAN+rVV10": 6.84, "PBEsol": 8.14, "RPBE": 6.27}], "agreement": {"margin": 0.1, "all methods": {"on_each_member's_sign": {"agree": 2, "disagree": 0}, "on_each_pair's_order": {"agree": 0, "disagree": 0, "too_close_to_tell": 1}}, "r²SCAN+rVV10 against r²SCAN": {"on_each_member's_sign": {"agree": 2, "disagree": 0}, "on_each_pair's_order": {"agree": 1, "disagree": 0}, "mean_difference": 0.325, "mean_absolute_difference_as_percent_of_the_mean_size": 4.9, "mean_absolute_difference_in_changes_between_members_as_percent_of_their_mean_size": 11.5}, "PBEsol against r²SCAN": {"on_each_member's_sign": {"agree": 2, "disagree": 0}, "on_each_pair's_order": {"agree": 0, "disagree": 0, "too_close_to_tell": 1}, "mean_difference": 1.48, "mean_absolute_difference_as_percent_of_the_mean_size": 22.2, "mean_absolute_difference_in_changes_between_members_as_percent_of_their_mean_size": 126.9}, "RPBE against r²SCAN": {"on_each_member's_sign": {"agree": 2, "disagree": 0}, "on_each_pair's_order": {"agree": 1, "disagree": 0}, "mean_difference": -0.275, "mean_absolute_difference_as_percent_of_the_mean_size": 4.1, "mean_absolute_difference_in_changes_between_members_as_percent_of_their_mean_size": 34.6}}}]}